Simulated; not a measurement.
{"material": "amorphous C₅₇N₁₉Si₁₆B₈ at 2.788 g/cm³", "nominal_atomic_percent": {"B": 8.0, "C": 57.0, "N": 19.0, "Si": 16.0}, "how_its_cells_were_made": "Learned potentials (NEPs) cooled 6 melts of about 100 atoms (starting temperature 4400 to 5100 K) at 11 to 44 K/ps, at the stated density. Of several coolings of each, the amorphous one of lowest energy was annealed by the learned potential PET-MAD. The amorphous ones were 4 from NEP89. VASP, in r²SCAN+rVV10 without spin, then relaxed each glass's atoms at 0 K. Springs hindered gas molecules from forming while it was hot. The density is an input. So fast a quench leaves far more dangling bonds than a real film has, and the composition may really crystallise or unmix.", "caution": "Some of these results are doubtful; see the notes after them.", "cells": 4, "density": {"method": "It's an input.", "g_per_cm3": 2.79}, "pressure": {"method": "The static pressure at that density, in r²SCAN+rVV10 by our DFT code.", "known_error": "It was within 1.5 GPa of VASP's in 19 films. It depends on the quench, and isn't a prediction of a deposited film's stress.", "gpa": 3.1}, "thermal_conductivity": {"method": "Calculated by the harmonic theory of Allen and Feldman, in r²SCAN+rVV10 without spin, by our plane-wave PAW DFT code. That relaxed each cell's atoms again at its volume, to 0.003 eV/Å, and found its force constants by perturbation theory, at 500 eV and the k-point (¼, ¼, ¼). They were interpolated to 4×4×4 wavevectors. The long-ranged forces of the Born charges are left out in every cell, and the levels there are smeared by 0.05 eV. A mode's diffusivity sums its couplings to the others by the heat flux, and we gave that sum's delta function a Gaussian's standard deviation of 2.3 to 2.4 meV, which is four spacings of the lower half of the modes. The modes have Bose–Einstein statistics, and the structure is frozen at every temperature. Anharmonicity, the long free paths of sound waves, any electrons' heat and a film's interfaces are left out.", "known_error": "It failed its check, and can read far too low. For 17 films of silicon nitride, silicon and carbon at room temperature, it gave a median 0.7 of the measured value, and 0.4 to 1.0 for eight in ten. It told them apart no better than one constant does. Hydrogenated silicon came out at a third of the measured value, and a bulk diamond-like carbon at under a tenth. Three carbon films read 0.8 to 1.5 at room temperature, and 0.4 to 0.9 at 100 K.", "numerical_tests": "In tests on ten networks' cells, more k-points moved the value at 300 K by 1% or less, and the Born charges' forces by up to 3%. Twice the atoms raised silicon's by 11%. VASP's force constants, with our own sum, agreed within about 1% in one cell.", "cautions": ["Some of these results are doubtful; see the notes after them."], "at_300_k_w_per_m_k": 1.58, "its_standard_error_over_the_cells": 0.06, "by_cell_at_300_k_w_per_m_k": {"1": 1.58, "2": 1.53, "3": 1.46, "4": 1.74}, "thermal_diffusivity_at_300_k_mm2_per_s": 0.766, "by_temperature_w_per_m_k": {"100 K": 0.472, "150 K": 0.816, "200 K": 1.12, "250 K": 1.37, "300 K": 1.58, "400 K": 1.87, "500 K": 2.05, "600 K": 2.18}, "notes_on_the_results": {"cautions": ["In every cell, halving or doubling the Gaussian changes the value at 100 K by 20 to 22%.", "Cell 4: Its response to a field was very uneven, or off by over 10% by the program's estimate, so it was run again without the field."]}}, "minimum_thermal_conductivity": {"method": "Cahill and Pohl's formula, for comparison, with the speeds of sound from Voigt's averages of VASP's r²SCAN+rVV10 elastic constants. For those a learned potential proposed how the ions follow a strain.", "known_error": "For 17 films, the value at 300 K was a median 0.75 of the measured one, and 0.55 to 1.5 for eight in ten. It told them apart no better than one constant does.", "longitudinal_and_transverse_speeds_km_per_s": [11.6, 6.64], "at_300_k_w_per_m_k": 1.8, "at_high_temperature_w_per_m_k": 3.2}, "thermodynamics": {"method": "Our harmonic sums over the same r²SCAN+rVV10 modes of our DFT code, at constant volume.", "known_error": "They weren't checked against measurements. They leave out anharmonicity, expansion, the glass transition and the configurational entropy.", "heat_capacity_j_per_g_k": {"100 K": 0.138, "150 K": 0.29, "200 K": 0.449, "250 K": 0.601, "300 K": 0.74, "400 K": 0.968, "500 K": 1.14, "600 K": 1.26}, "vibrational_entropy_at_300_k_j_per_k_and_mole_of_atoms": 7.21, "zero_point_energy_mev_per_atom": 141.0}, "vibrations": {"method": "Our sums over the same harmonic r²SCAN+rVV10 modes and Allen–Feldman diffusivities of our DFT code, with the cells pooled. A participation ratio is 1 where all atoms share a mode's energy equally.", "known_error": "They weren't checked against measurements. In four cells of various glasses, VASP's wavenumbers agreed within about 5 cm⁻¹ (root mean square). So small a cell describes the lowest band poorly, and overstates a localised mode's participation ratio.", "columns": ["per cent of the modes", "their mean diffusivity in mm²/s", "per cent of the conductivity at 300 K", "their mean participation ratio at Γ"], "by_wavenumber_per_cm": {"0 to 100": [0.4, 4.724, 5.8, null], "100 to 200": [3.8, 1.412, 15.1, 0.38], "200 to 300": [7.6, 0.966, 19.2, 0.4], "300 to 400": [9.4, 0.802, 17.6, 0.42], "400 to 500": [9.3, 0.724, 13.8, 0.45], "500 to 600": [8.8, 0.665, 10.0, 0.47], "600 to 700": [9.8, 0.581, 8.0, 0.46], "700 to 800": [8.5, 0.47, 4.5, 0.41], "800 to 900": [7.5, 0.378, 2.5, 0.3], "900 to 1000": [7.6, 0.328, 1.7, 0.24], "1000 to 1100": [6.0, 0.309, 0.9, 0.25], "1100 to 1200": [5.6, 0.238, 0.5, 0.2], "1200 to 1300": [4.8, 0.127, 0.2, 0.16], "1300 to 1400": [4.3, 0.105, 0.1, 0.14], "1400 to 1500": [3.5, 0.054, 0.0, 0.11], "1500 to 1600": [1.8, 0.048, 0.0, 0.08], "1600 to 1700": [1.2, 0.015, 0.0, 0.05], "1700 to 1800": [0.2, 0.001, 0.0, 0.02]}}, "notes_on_the_results": {"caution": ["Some or all of this glass's cells have partly unmixed, into domains about as wide as a cell. So the values can depend on the cell's size, and needn't be a uniform glass's."], "remarks": ["2 of the 6 melts ended with crystallites or stacked layers, and are left out."]}, "run_times": ["r²SCAN+rVV10 relaxation, perturbation theory and Allen–Feldman sums in our DFT code, 4 runs (98 to 102 atoms): 292 to 416 s each on 16 vCPUs (AMD EPYC).", "r²SCAN+rVV10 relaxation, perturbation theory with a field and Allen–Feldman sums in our DFT code (102 atoms): 459 s on 16 vCPUs (AMD EPYC)."]}